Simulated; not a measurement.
{"formula": "As2Te2S", "space_group": "P-1", "property": "relaxed structure and formation energy", "method": {"name": "r²SCAN+rVV10", "program": "dft", "known_error": "On crystals of molecules or chains in our tests, it missed measured formation enthalpies by 0.07 eV per atom and volumes by 3% on average. Its competing phases and elements may have used one too. Put on one zero, their energies agreed within 0.13 meV per atom in nine of ten, but about one magnetic run in fifty ended in another state."}, "notes": ["The values with spin–orbit coupling rest on a further run, with no atom moved. All the others leave it out.", "The hull is built from a list of measured and predicted phases of these elements, in the same method. Most of those were relaxed by a learned potential and then loosely by DFT, which in a few left the potential's cell as it was.", "A label such as As1 counts that element's sites, in the structure's order.", "The formation energy is relative to grey As, trigonal Te and orthorhombic S₈."], "caution": "Some of these results are doubtful; see the notes after them.", "values": {"formation_energy_eV_per_atom": -0.01, "energy_above_hull_meV_per_atom": 59, "cohesive_energy_eV_per_atom": 2.85, "band_gap_eV": 0.43, "gap_is_direct": false, "least_direct_gap_eV": 0.59, "density_g_per_cm3": 4.91, "volume_Å3_per_atom": 29.54, "magnetic_order": "none", "formation_energy_with_spin_orbit_eV_per_atom": -0.009, "band_gap_with_spin_orbit_eV": 0.42, "least_direct_gap_with_spin_orbit_eV": 0.6, "dimensions_of_bonding": 1, "is_polar": false, "nearest_neighbours_Å": {"As–S": 2.25, "As–Te": 2.63}, "neighbours": {"As1": "1 S at 2.32 Å and 2 Te at 2.63 and 2.65 Å", "As2": "1 S at 2.25 Å and 2 Te at 2.65 and 2.66 Å", "Te1": "2 As at 2.65 and 2.66 Å (99° apart)", "Te2": "2 As at 2.63 and 2.65 Å (97° apart)", "S": "2 As at 2.25 and 2.32 Å (105° apart)"}, "lowest_mixture_of_other_formulas": [{"formula": "As2Te3", "space_group": "C2/m", "share_of_atoms": 0.5, "formation_energy_eV_per_atom": -0.007, "structure_is_from": "the Materials Project"}, {"formula": "As4S4", "space_group": "P2_1/c", "share_of_atoms": 0.4, "formation_energy_eV_per_atom": -0.163, "structure_is_from": "the Materials Project"}, {"formula": "Te", "share_of_atoms": 0.1}], "energy_above_that_mixture_meV_per_atom": 59}, "structure": {"cell": {"a": 6.094, "b": 6.685, "c": 7.64, "alpha": 80.08, "beta": 79.14, "gamma": 77.26}, "sites": [["As", "2i", 0.0673, 0.2429, 0.2349], ["As", "2i", 0.3547, 0.7342, 0.1245], ["Te", "2i", 0.2194, 0.2193, 0.8892], ["Te", "2i", 0.399, 0.3708, 0.3314], ["S", "2i", 0.2, 0.9068, 0.361]], "relaxed_in": "r²SCAN+rVV10", "before_relaxation": {"source": "a calculated one from the Alexandria database", "space_group": "P-1", "cell": {"a": 5.828, "b": 6.944, "c": 8.914, "alpha": 70.37, "beta": 72.64, "gamma": 68.62}, "sites": [["As", "2i", 0.0462, 0.2276, 0.2326], ["As", "2i", 0.3288, 0.7342, 0.1148], ["Te", "2i", 0.1854, 0.2271, 0.9192], ["Te", "2i", 0.4472, 0.3123, 0.2704], ["S", "2i", 0.1677, 0.8622, 0.3468]]}}, "notes_on_the_results": {"notes": ["DFT reaches this structure both by itself and after a learned potential has taken the relaxation's first steps. No distortion of lower symmetry was looked for, except any that an order of spins or orbitals brings, so the crystal may be unstable against one.", "With a gap as narrow as this crystal's, r²SCAN+rVV10 can put the wrong valley lowest, as it does in Ge.", "The crystal's relaxation moved far from the starting structure.", "The strongest bonds, judged by their lengths, form chains, and the shortest contact between those is S–S at 3.10 Å.", "Another structure of this formula, one built by analogy with a form of Bi₂Te₂S, in space group R-3m, whose strongest bonds, judged by their lengths, form layers, lies 28 meV per atom below the crystal. That structure has a formation energy of −0.038 eV per atom and 25.6 Å³ per atom, and is listed with 5 atoms in its primitive cell. On its own mesh of k-points, that structure's gap is 0.8 eV in r²SCAN+rVV10 (a full calculation, which looks between those k-points, may find it up to 1 eV narrower, or closed).", "No moments survive from a start with parallel spins.", "The band gap is indirect, from the zone-boundary point k = (0.5, 0, 0) to a point near k = (0.45, 0.28, 0.38). The least direct gap lies at a point near k = (0.44, 0.26, 0.28). Here k is in the reciprocal axes of the conventional cell.", "In r²SCAN+rVV10, a gap as narrow as this crystal's is often half the real one, or less."]}, "run_times": {"relaxation_and_ground_state": ["The learned potential PET-MAD, first guess at the structure, which DFT may not use (10 atoms): 9 s on 4 vCPUs (AMD EPYC).", "r²SCAN+rVV10 single point, 2 runs (10 atoms, spin-polarised): 8 s (40 k-points) and 11 s (32 k-points) on 16 vCPUs (AMD EPYC).", "r²SCAN+rVV10 single point (10 atoms, 48 k-points): 12 s on 4 vCPUs (AMD EPYC).", "r²SCAN+rVV10 relaxation, 4 runs (10 atoms): from 9 s (36 k-points, 5 steps) to 21 s (40 k-points, 13 steps) on 16 vCPUs (AMD EPYC), summing to 64 s.", "r²SCAN+rVV10 single point with band energies, 3 runs (10 atoms, 80 k-points): from 9 s (bands at 52 k-points) to 17 s (bands at 240 k-points) on 16 vCPUs (AMD EPYC), summing to 36 s.", "r²SCAN+rVV10+SOC single point with band energies (10 atoms, 48 k-points, bands at 15 k-points): 15 s on 16 vCPUs (AMD EPYC).", "Together these used 37 vCPU-minutes."]}}